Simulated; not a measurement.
{"formula": "VMoP2", "space_group": "Pmc2_1", "property": "relaxed structure and formation energy", "method": {"name": "r²SCAN", "program": "dft", "known_error": "On magnetic metals in our tests, it missed measured formation enthalpies by 0.08 eV per atom and volumes by 2% on average. Its competing phases and elements may have used any of our builds. Put on one zero, their energies agreed within 0.13 meV per atom in nine of ten, but about one magnetic run in fifty ended in another state."}, "notes": ["A learned potential took the relaxation's first steps, and DFT finished it. No distortion of lower symmetry was looked for, except any that an order of spins or orbitals brings, so the crystal may be unstable against one.", "The hull is built from a list of measured and predicted phases of these elements, in the same method. Most of those were relaxed by a learned potential and then loosely by DFT, which in a few left the potential's cell as it was.", "In our tests the cohesive energies of 22 transition metals missed by 0.4 eV per atom on average, and a compound carries its elements' errors in proportion.", "The states at the Fermi level are averaged over about 0.1 eV.", "A label such as P1 counts that element's sites, in the structure's order.", "The formation energy is relative to bcc V, bcc Mo and black P (measured enthalpies usually start from red P or else from white P, which lies higher)."], "caution": "Some of these results are doubtful; see the notes after them.", "structure": {"cell": {"a": 3.229, "b": 6.188, "c": 5.622}, "sites": [["V", "2a", 0, 0.0584, 0], ["Mo", "2b", 0.5, 0.4384, 0.0164], ["P", "2a", 0, 0.3111, 0.3163], ["P", "2b", 0.5, 0.1774, 0.6985]], "relaxed_in": "r²SCAN", "before_relaxation": {"source": "a guess, made by putting other elements into another crystal's structure, and relaxing or resizing it with learned potentials", "space_group": "Pmc2_1", "cell": {"a": 3.224, "b": 6.15, "c": 5.664}, "sites": [["V", "2a", 0, 0.0588, 0], ["Mo", "2b", 0.5, 0.4367, 0.0157], ["P", "2a", 0, 0.3128, 0.3159], ["P", "2b", 0.5, 0.1746, 0.7005]]}}, "values": {"formation_energy_eV_per_atom": -0.757, "energy_above_hull_meV_per_atom": 59, "cohesive_energy_eV_per_atom": 5.03, "band_gap_eV": 0.0, "states_at_fermi_level_per_eV_per_atom": 0.46, "unenhanced_sommerfeld_coefficient_mJ_per_K2_per_mol_of_atoms": 1.08, "density_g_per_cm3": 6.17, "volume_Å3_per_atom": 14.04, "magnetic_order": "antiferromagnetic", "kind_of_order_is_decided_in_this_method": true, "net_moment_μB_per_formula_unit": 0.0, "dimensions_of_bonding": 3, "is_polar": true, "nearest_neighbours_Å": {"V–P": 2.37, "Mo–P": 2.41}, "neighbours": {"V": "6 P (1 at 2.37, 4 at 2.45 and 1 at 2.51 Å), 2 Mo at 2.85 Å and 4 V (2 at 2.90 and 2 at 3.23 Å) [VP₆ octahedron, angles 69 to 109°]", "Mo": "6 P at 2.41 to 2.59 Å, 2 V at 2.85 Å and 4 Mo (2 at 2.91 and 2 at 3.23 Å) [MoP₆ octahedron, angles 67 to 107°]", "P1": "2 V at 2.37 and 2.51 Å, 4 Mo (2 at 2.46 and 2 at 2.51 Å) and 2 P at 2.81 Å", "P2": "2 Mo at 2.41 and 2.59 Å, 4 V at 2.45 Å and 2 P at 2.81 Å"}, "lowest_mixture_of_other_formulas": [{"formula": "VMo2P3", "space_group": "P6_3/mmc", "share_of_atoms": 0.75, "formation_energy_eV_per_atom": -0.78, "structure_is_from": "our own calculations"}, {"formula": "VP", "space_group": "P6_3/mmc", "share_of_atoms": 0.25, "formation_energy_eV_per_atom": -0.918, "structure_is_from": "the Materials Project"}], "energy_above_that_mixture_meV_per_atom": 57}, "notes_on_the_results": {"notes": ["Through its 6 P, V shares faces with 2 V, edges with 2 V and 4 Mo, and corners with 4 V (V–P–V 125°) and 8 Mo. Through its 6 P, Mo shares faces with 2 Mo, edges with 4 V and 2 Mo, and corners with 8 V and 4 Mo (Mo–P–Mo 122°).", "The crystal lies 59 meV per atom above another structure of this formula, one from our own calculations in space group P6_3/mmc. That structure has a formation energy of −0.816 eV per atom and 13.8 Å³ per atom, and is listed with 8 atoms in its primitive cell. On its own mesh of k-points, that structure's gap is zero in r²SCAN.", "The relaxed crystal is itself among the listed phases, one built by analogy with a form of VCrP₂.", "Only some starts reach its moments, and DFT often gives such a metal moments that the real one lacks, so this one's may not be real."]}, "run_times": {"relaxation_and_ground_state": ["The learned potential PET-OMat, first guess at the structure, which DFT may not use (8 atoms): 9 s on 4 vCPUs (Intel Xeon).", "r²SCAN single point, 13 runs (8 atoms): from 9 s (300 k-points, light settings) to 44 s (840 k-points) on 4 vCPUs (Intel Xeon), summing to 4.8 min.", "r²SCAN single point, 11 runs (16 atoms, spin-polarised): from 6 s (150 k-points, light settings) to 56 s (420 k-points) on 16 vCPUs, summing to 4.6 min.", "r²SCAN relaxation, 3 runs: from 15 s (8 atoms, 350 k-points, 6 steps) to 53 s (16 atoms, 180 k-points, spin-polarised, 6 steps) on 16 vCPUs (Intel Xeon), summing to 83 s.", "r²SCAN single point with band energies (16 atoms, 420 k-points, bands at 195 k-points, spin-polarised): 59 s on 16 vCPUs (Intel Xeon).", "Together these used 2.2 vCPU-hours."]}}